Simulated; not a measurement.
{"formula": "VCr5", "space_group": "Cmmm", "property": "magnetic moments under pressure", "method": {"name": "r²SCAN, from cells of slightly less and more volume with the shape and atoms relaxed, at 0 K", "program": "dft", "known_error": "In our tests of r²SCAN on three strongly magnetic metals, the net moment's fall with pressure was within 12% of the measured one in two of them, but three times too small in YFe₂, and in 29 crystals whose d ln m/d ln V was 1 or more, another meta-GGA found no magnetic order in half, and typically differed by a factor of two in the rest."}, "notes": ["r²SCAN can give V, Cr or Mn moments that are too large, or that the real metal lacks, and may then make it far too soft. In one test, on ten metals in which a third or more of the atoms were of those elements and had at least 1 μB, three bulk moduli were 24 to 43% below the measured ones, and the rest within 18%.", "The remaining notes are on the crystal's structure and ground state.", "r²SCAN puts the magnetic metals Cr, Fe and Co too low in energy beside many of their compounds, so one that has been made can seem unstable, most of all where that element is among its competing phases.", "r²SCAN can give a metal moments that are too large, or that the real one lacks, and can choose the wrong order."], "values": {"log_moment_slope_with_log_volume": 1.86, "hydrostatic_bulk_modulus_GPa": 115}, "structure": {"cell": {"a": 4.187, "b": 12.621, "c": 2.938}, "sites": [["V", "2a", 0, 0, 0], ["Cr", "2c", 0.5, 0, 0.5], ["Cr", "4i", 0, 0.3328, 0], ["Cr", "4j", 0, 0.1677, 0.5]], "relaxed_in": "r²SCAN", "starting_structure": "a calculated one from the Alexandria database"}, "ground_state": {"method": "r²SCAN", "program": "dft", "energy_above_hull_meV_per_atom": 14, "magnetic_order": "ferrimagnetic"}, "notes_on_the_results": {"notes": ["With 2% less and more volume (steps of 0.02 in ln V), and the shape and atoms relaxed, in the same magnetic order, the pressure changes by +2.41 and −2.20 GPa, which is a bulk modulus of 115 GPa. Each 1% of volume changes a by 0.34%, b by 0.36% and c by 0.30%.", "The integral of the spin density's size, which is 2.39 μB per atom, changes by −3.79% when squeezed and by +3.63% when stretched, so d ln m/d ln V is 1.86. The net moment changes by −0.014 and +0.014 μB per formula unit."]}, "run_times": {"this_property": ["r²SCAN relaxation in a fixed cell, 8 runs (6 atoms, 1,056 k-points, spin-polarised): from 14 s to 20 s (both of those: 2 steps) on 16 vCPUs, summing to 2.3 min."]}}